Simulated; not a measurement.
{"property": "core-level binding energies and their shifts (XPS)", "surface": "amorphous SiO₂ with 4.1 OH per nm²", "species": "MoCl5 (molybdenum pentachloride), adsorbed whole. Its Mo is bonded to 1 O of the surface. It accepts 3 hydrogen bonds.", "structure_from": "r²SCAN+rVV10 in our DFT code relaxed it, after a search with a learned potential. It's the lowest structure found in which the adsorbate stays whole, and its reactions, which may lead lower, weren't searched for. In that functional it lies at -1.03 eV from the clean slab and the free adsorbate.", "series": ["Core levels after adsorption of compounds of Mo on amorphous SiO₂ with 4.1 OH per nm², changing the ligands", "Core levels after adsorption of the compounds MCl5 on amorphous SiO₂ with 4.1 OH per nm², changing the central atom M", "Core levels after adsorption of MoCl5 on hydroxylated amorphous oxides, changing the oxide", "Core levels after adsorption of MoCl5 on hydroxylated SiO₂, changing its form and face", "Core levels after adsorption of MoCl5 on the metals, nitrides and oxides that meet in selective deposition, changing the surface", "Core levels after adsorption of MoCl5 on amorphous SiO₂, changing how the surface is ended"], "slab": "The slab was cut from a glass that the learned potential PET-MAD-S 1.6 quenched from the melt, and that r²SCAN+rVV10 relaxed to zero stress. Its lower part is held, and the cut bonds there are capped with H or OH. That potential chose which silanols to condense, and annealed the top, and r²SCAN+rVV10 then chose among several forms. Here its cell has 60 O, 29 Si, 12 H, Mo and 5 Cl in all, on 1.45 nm², which makes 0.69 of the added species per nm². This is one patch of 1.5 nm² of one glass, whose sites differ from each other and from other patches'. It has strained small rings, and hollows about 5 Å deep. The clean face is metastable, as a rearranged form of a slab of 101 atoms lies about 1.6 eV lower in r²SCAN+rVV10.", "definition": "A binding energy is the energy that takes one electron out of that atom's core shell, with the other electrons relaxed and the nuclei held, as in the main line of an X-ray photoelectron spectrum (XPS). It counts from the clean face's vacuum level, with the substrate's own lines held where they are on the clean face, as spectra are aligned in practice. A measured spectrum counts from the sample's Fermi level, and so lies several eV lower, so it's the distances between the lines here, the substrate's included, that compare with one. A shift is this line less the other, so that a positive one is a higher binding energy. Its initial-state part is the change in the depth of the shell's Kohn–Sham level without a hole, and its final-state part is the rest, which is negative where the hole is better screened. Satellites, multiplets and vibrations are left out.", "method": "Plane-wave PAW DFT in VASP 6.6.1, in r²SCAN, HSE06 and PBEsol, all on that one structure, with a cutoff of 450 eV, real-space projectors, Gaussian smearing of 0.05 eV, the Γ point, and the Coulomb kernel cut off across the vacuum. The PAW files are O, Si_GW, H, Mo_sv and Cl_GW. Each energy is the difference of two self-consistent total energies, with and without the hole (ΔSCF). The hole is spherical and has no spin, and the rest of the core is frozen. The runs are spin-polarised, with the total moment held at 1 μB. The electron leaves the slab. Our own classical correction turns the thin slab, with a hole in every cell, into a thick solid with one hole. It treats the hole as a charge in a layered dielectric (after Komsa and Pasquarello, Phys. Rev. Lett. 110, 095505, 2013), whose permittivity is the slab's own answer to a field in r²SCAN. With a hole the bands' fillings are held, with few or no empty bands, so VASP's warnings of too few bands and of their order are expected. The energy is minimised until a step gains under 3 meV, or for at most 21 steps (twice, if those still gain over 30), in PBEsol from the ground state's orbitals, and then in each other functional from the last one's. That aims at the state which grows out of the ground state, though where the hole pulls an empty level down, electrons can drift into it. Charges are Bader's, from critic2, and count the hole's own. They're only a rough guide to a shift, since a hole makes its atom's basin swell, and the border between two atoms of one element moves easily. So a species' gain of Bader electrons overstates what the hole draws from the slab, most of all where its atom is bonded to the surface. A bond here is a distance within about 0.4 Å of the sum of two covalent radii.", "scale": "", "known_errors": "Our lab check was on OH, water and small molecules on oxides, half of them on TiO₂. r²SCAN missed 14 measured shifts between two lines of one element in one sample by 0.30 eV on average, or 11% of their mean size (HSE06 by 0.31 eV and PBEsol by 0.29 eV), and by 1.1 at most, and had the right sign in 14 of the 14 of 0.2 eV or more. It missed 4 distances between lines of unlike elements by 0.34 eV on average, or 0.16% (HSE06 by 0.26 eV and PBEsol by 0.53 eV), and by 0.5 at most. That met our own marks. It had no case like this one, with such a species on this sort of substrate, so these values' errors may be larger. A transition metal's own line in a compound is less sure: r²SCAN missed 6 measured shifts of Ti, Cr, Fe and Co between gases by 0.45 eV on average, or 18% (HSE06 by 0.30 eV). The scale of Mo is set in a metallic crystal, and carries over to other materials less well. On such scales r²SCAN's binding energies of gases were off from measurements by -0.1 to +0.1 eV for Sn, -1.2 to -0.3 eV for Ti, -1.1 to -0.3 eV for Cr, +0.3 to +0.4 eV for Fe and +0.2 to +0.9 eV for Co (at most 0.3%), and no other element was tested. A distance between such a line and another element's has that error too, and shifts between like compounds should be surer. On the molecules by which we chose the PAW files, r²SCAN's shifts differed on average from those of all-electron PySCF, whose whole core relaxes, by 0.17 eV for Mo (3%; 4 molecules; 0.04 eV in the final-state part alone), 0.09 eV for Cl (3%; 7 molecules; 0.03 eV in the final-state part alone), 0.03 eV for O (2%; 8 molecules; 0.05 eV in the final-state part alone) and 0.18 eV for Si (7%; 6 molecules; 0.11 eV in the final-state part alone). In tests on a few insulators and semiconductors, a line moved by 0.03 eV on average and 0.16 at most with the holes twice as far apart, at the same coverage (21 holes, in PBEsol); by 0.03 eV on average and 0.10 at most with a thicker slab (9 holes, in PBEsol); by 0.01 eV on average and 0.08 at most with a finer k-mesh (15 holes, in PBEsol); by 0.03 eV on average and 0.13 at most with a cutoff of 600 eV and exact projectors (9 holes, in r²SCAN). Between our thin slabs of one compound, the distance of the substrate's own lines from each other varies by up to about 0.4 eV (0.7 in SrTiO₃). No shift of a surface species from a free molecule was checked against measurements, and such a one also has the error of the face's vacuum level. The lines are for this coverage, and include the field of the species in the other cells. In three PBEsol tests outside metals, a quarter of the coverage moved a line by 0.14 to 0.37 eV, or 14 to 27% of the species' change to the vacuum level. A line also depends on its structure: bonds 0.02 Å shorter moved one molecule's Hf 4f by 0.22 eV.", "substrate": {"about": "Its own lines are of a hole on one atom near the clean slab's middle, which is only 5 Å under its outermost atoms, moved by their initial-state shifts to the mean of that element's atoms there.", "binding_energy_eV": {"Si 2p3/2": {"r²SCAN": 108.86, "HSE06": 108.91, "PBEsol": 108.59}, "O 1s": {"r²SCAN": 538.2, "HSE06": 538.17, "PBEsol": 538.16}}, "standard_deviation_of_those_atoms'_levels_in_r²SCAN_eV": {"Si": 0.18, "O": 0.16}, "electronic_permittivity_in_the_slab's_middle_in_r²SCAN": 2.3, "change_of_the_vacuum_level_from_the_clean_face's_in_r²SCAN_eV": 0.15}, "lines": [{"line": "Mo 3d5/2", "atom": "Mo1", "which_is": "Mo in MoCl5, bonded to 5 Cl, and to O of the surface", "atoms_like_it_with_itself": 1, "bond_lengths_ang": {"Cl": [2.23, 2.25, 2.3, 2.35, 2.36], "surface O": [2.23]}, "height_over_the_clean_face's_outermost_heavy_atom_ang": 2.1, "doubt": "The atom has a moment, so its measured line is split by the hole's spin, and this is only about the mean of those parts.", "binding_energy_eV": {"r²SCAN": 238.51, "HSE06": 239.26, "PBEsol": null}, "why_null": {"PBEsol": "Without a hole it has no gap, and so isn't the insulator that the correction for the hole's images needs."}, "shifts": [{"from": "free Mo(CO)6's Mo bonded to 6 C", "eV": {"r²SCAN": 3.66, "HSE06": 4.41}, "initial-state_part_in_r²SCAN_eV": 4.31, "final-state_part_in_r²SCAN_eV": -0.65}], "in_r²SCAN": {"bader_charge_without_and_with_the_hole_e": [2.14, 1.81], "species'_gain_of_bader_electrons_with_the_hole": 0.2, "moment_without_and_with_the_hole_muB": [0.84, 0.74], "correction_for_the_hole's_images_already_included_eV": 2.56}}, {"line": "Cl 2p3/2", "atom": "Cl2", "which_is": "Cl in MoCl5, bonded to Mo", "atoms_like_it_with_itself": 5, "bond_lengths_ang": {"Mo": [2.35]}, "hydrogen_bonds": ["accepted from O, 2.43 Å from the H", "accepted from O, 2.55 Å from the H"], "height_over_the_clean_face's_outermost_heavy_atom_ang": 1.6, "binding_energy_eV": {"r²SCAN": 204.9, "HSE06": 204.94, "PBEsol": null}, "why_null": {"PBEsol": "Without a hole it has no gap, and so isn't the insulator that the correction for the hole's images needs."}, "shifts": [{"from": "free HCl's Cl bonded to H", "eV": {"r²SCAN": -2.49, "HSE06": -2.45}, "initial-state_part_in_r²SCAN_eV": 0.23, "final-state_part_in_r²SCAN_eV": -2.72}], "in_r²SCAN": {"bader_charge_without_and_with_the_hole_e": [-0.5, 0.07], "species'_gain_of_bader_electrons_with_the_hole": 0.11, "range_of_the_like_atoms'_initial-state_shifts_from_this_one_eV": [-0.33, 0.4], "correction_for_the_hole's_images_already_included_eV": 2.55}}, {"line": "O 1s", "atom": "O3", "which_is": "surface O bonded to H and Si, and to Mo of the species", "atoms_like_it_with_itself": 1, "bond_lengths_ang": {"H": [1.02], "Si": [1.64], "species Mo": [2.23]}, "hydrogen_bonds": ["donated to O, 1.49 Å from the H"], "height_over_the_clean_face's_outermost_heavy_atom_ang": -0.1, "binding_energy_eV": {"r²SCAN": 538.78, "HSE06": 538.82, "PBEsol": null}, "why_null": {"PBEsol": "Without a hole it has no gap, and so isn't the insulator that the correction for the hole's images needs."}, "shifts": [{"from": "the substrate's own line", "eV": {"r²SCAN": 0.57, "HSE06": 0.65}, "initial-state_part_in_r²SCAN_eV": 0.79, "final-state_part_in_r²SCAN_eV": -0.22}], "in_r²SCAN": {"bader_charge_without_and_with_the_hole_e": [-1.49, -0.9], "correction_for_the_hole's_images_already_included_eV": 2.44}}], "agreement_of_the_functionals": {"shifts_whose_sign_they_agree_on": 3, "shifts_whose_sign_they_disagree_on": 0, "their_mean_span": "0.29 eV, or 13% of the shifts' mean size"}, "clean_face's_top_atoms'_binding_energies_in_r²SCAN_eV": ["O bonded to H and Si, 0.0 Å deep: 537.80", "O bonded to H and Si, 0.4 Å deep: 538.92", "O bonded to 2 Si, 2.8 Å deep: 538.15"], "structure": {"about": "In Å, with z along the outward normal. The atoms with lines are numbered, and the rest of the species and the slab's nearest atoms follow.", "cell_ang": [[12.048, 0.0, 0.0], [-0.184, 12.041, 0.0], [0.0, 0.0, 25.0]], "atoms": ["Mo1 0.00 0.00 0.00", "Cl2 2.23 0.60 -0.46", "O3 -0.14 0.36 -2.20", "Cl -0.46 2.29 0.31", "Cl -2.20 -0.42 -0.24", "Cl 0.29 -0.27 2.20", "Cl 0.53 -2.20 -0.43", "H 0.09 1.32 -2.44", "Si -0.16 -0.64 -3.50", "H 0.15 3.00 -1.66", "H 3.40 -1.05 -1.81", "O 0.43 2.77 -2.57", "H 3.20 2.52 -1.83", "O -0.42 0.33 -4.78", "O -1.36 -1.69 -3.35", "O 1.18 -1.55 -3.53", "O 3.78 2.71 -2.57", "O 3.63 -1.71 -2.47", "H 0.65 -3.90 -3.59"]}, "run_times": ["the ground state of a slab in VASP, in PBEsol and then r²SCAN and then HSE06, with its answer to a field (107 atoms): 3,369 s on 16 vCPUs (AMD EPYC).", "a core hole of a slab in VASP, in PBEsol and then r²SCAN and then HSE06, 3 runs (107 atoms): 1,088 to 1,417 s each on 16 vCPUs (AMD EPYC, Intel Xeon)."]}